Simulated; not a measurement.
{"formula": "SbSiTe3", "space_group": "R-3", "property": "lattice thermal conductivity", "of": {"temperature_K": 300}, "method": {"name": "the phonons' Boltzmann equation with three-phonon, four-phonon and isotope scattering, and wave-like tunnelling between branches, on forces from r²SCAN+rVV10", "program": "The DFT code, phono3py 4.13 and FourPhonon 1.3, with our own scripts for the force constants", "known_error": "In our test of r²SCAN+rVV10 near 300 K on 14 crystals of layers or chains, and none of molecules, it was typically a factor of 1.4 from the measured value, and mostly too high."}, "notes": ["The crystal is taken as perfectly ordered, and any mixing of its elements on one kind of site, as in a solid solution, would usually lower the conductivity, and greatly if their masses differ widely.", "The conductivity is a mean over directions, for the perfect lattice as it is at 0 K, whether or not that survives to this temperature.", "The force constants were fitted to the forces in 142 randomly displaced supercells, with Born charges found by perturbation theory with r²SCAN.", "Across weak bonds the value is the least sure: in three layered crystals, other random supercells moved it by 11 to 24%, and the ratio of the best direction to the worst by up to 37%.", "The strongest bonds set the cubic forces' share, which says little of a loosely held atom.", "The carriers' medians are weighted by the heat that each mode carries, and that of the free path needn't be the product of the other two. These medians follow whichever modes still carry the heat, so more scattering can raise them.", "The carriers' speed along a direction is only its part that way, and the figures that name no direction are of the mean.", "Branches are counted from the lowest at each wavevector.", "The phonons' mesh has 1,089 wavevectors, and a listed mode's share of the heat is that of all its equivalent wavevectors together. The modes nearest Γ also stand for the longer waves that the mesh misses, so their shares, and those of the lowest frequencies, depend on the mesh.", "Tunnelling between branches is in the conductivity, and is left out of the shares of the heat and of the medians.", "The grains' walls are taken to scatter every phonon. The values by axis within one grain have the bulk crystal's tunnelling.", "Wavevectors q are in the reciprocal axes of the conventional cell.", "The values leave out spin–orbit coupling.", "The remaining notes are on the crystal's structure and ground state.", "Without spin–orbit coupling, a narrow gap in r²SCAN+rVV10 of a compound of Sb, Te, Hg or Tl can be too wide as well as too narrow.", "With spin–orbit coupling a gap in r²SCAN+rVV10 is usually too narrow, so it needn't be nearer the real one than the gap without."], "values": {"conductivity_W_per_m_K": 2.0, "conductivity_by_axis_W_per_m_K": {"a": 2.6, "b": 2.6, "c": 0.74}, "isotopically_pure_conductivity_W_per_m_K": 2.0, "conductivity_in_100_nm_grains_W_per_m_K": 1.4, "conductivity_by_axis_within_one_100_nm_grain_W_per_m_K": {"a": 1.9, "b": 1.9, "c": 0.44}, "frequency_below_which_heat_is_carried_in_100_nm_grains_cm-1": {"50%": 33, "90%": 94}, "percent_of_heat_by_the_lowest_three_branches_in_100_nm_grains": 60, "lattice_thermal_diffusivity_mm2_per_s": 1.7, "isochoric_heat_capacity_MJ_per_m3_K": 1.21, "heat_carriers": {"median_free_path_nm": 34, "median_speed_km_per_s": 1.6, "median_lifetime_ps": 20, "percent_of_heat_capacity_that_carries_half_the_heat": 1.5}, "heat_carriers_along_the_best_direction": {"median_speed_km_per_s": 1.3, "median_lifetime_ps": 19, "percent_of_heat_capacity_that_carries_half_the_heat": 1.0}, "heat_carriers_along_the_worst_direction": {"median_speed_km_per_s": 0.94, "median_lifetime_ps": 47, "percent_of_heat_capacity_that_carries_half_the_heat": 0.23}, "frequency_below_which_heat_is_carried_cm-1": {"50%": 28, "90%": 76}, "percent_of_heat_by_frequency_cm-1": {"0 to 20": 33, "20 to 40": 37, "40 to 60": 15, "60 to 80": 6, "80 to 100": 4, "100 to 120": 3, "over 120": 3}, "percent_of_heat_by_branch": {"1": 27, "2": 22, "3": 22, "4": 10, "5": 3, "6": 3, "7 to 30": 14}, "modes_that_carry_the_most_heat": [{"branch": 3, "at": "q = (1/11, 0, 0)", "equivalent_wavevectors": 6, "frequency_cm-1": 17, "speed_km_per_s": 3.3, "lifetime_ps": 67, "percent_of_heat": 4.7}, {"branch": 3, "at": "q = (0, 1/11, 1/3)", "equivalent_wavevectors": 6, "frequency_cm-1": 19, "speed_km_per_s": 3.0, "lifetime_ps": 42, "percent_of_heat": 2.3}, {"branch": 3, "at": "q = (1/11, 0, 1/3)", "equivalent_wavevectors": 6, "frequency_cm-1": 19, "speed_km_per_s": 3.0, "lifetime_ps": 43, "percent_of_heat": 2.3}, {"branch": 1, "at": "q = (0, 1/11, 1/3)", "equivalent_wavevectors": 6, "frequency_cm-1": 11, "speed_km_per_s": 2.0, "lifetime_ps": 86, "percent_of_heat": 2.2}, {"branch": 2, "at": "q = (1/11, 0, 0)", "equivalent_wavevectors": 6, "frequency_cm-1": 10, "speed_km_per_s": 2.1, "lifetime_ps": 72, "percent_of_heat": 2.1}, {"branch": 2, "at": "q = (0, 1/11, 1/3)", "equivalent_wavevectors": 6, "frequency_cm-1": 12, "speed_km_per_s": 1.8, "lifetime_ps": 90, "percent_of_heat": 1.6}, {"branch": 2, "at": "q = (1/11, 0, 1/3)", "equivalent_wavevectors": 6, "frequency_cm-1": 12, "speed_km_per_s": 1.6, "lifetime_ps": 110, "percent_of_heat": 1.6}, {"branch": 3, "at": "q = (0, 0, 1/3)", "equivalent_wavevectors": 2, "frequency_cm-1": 12, "speed_km_per_s": 2.2, "lifetime_ps": 120, "percent_of_heat": 1.5}], "heat_capacity_weighted_anharmonic_linewidth_percent_of_frequency": 1.6, "cubic_forces_at_classical_thermal_displacements_percent_of_harmonic": 18, "four_phonon_percent_of_heat_carrying_phonons_scattering": 7, "tunnelling_percent_of_conductivity": 5}, "measured": ["Measured: thermal conductivity 1 W/(m K) (polycrystal, 310 K, less the electrons' part)."], "structure": {"cell": {"a": 7.204, "c": 21.642}, "sites": [["Sb", "6c", 0, 0, 0.1666], ["Si", "6c", 0, 0, 0.4468], ["Te", "18f", -0.0001, 0.3321, 0.5904]], "relaxed_in": "r²SCAN+rVV10", "starting_structure": "a calculated one from the Open Quantum Materials Database"}, "ground_state": {"method": "r²SCAN+rVV10", "program": "dft", "energy_above_hull_meV_per_atom": 0, "magnetic_order": "none"}, "notes_on_the_results": {"notes": ["The conductivity would be 9% higher without four-phonon scattering, and 1% lower in the relaxation-time approximation.", "Our own correction for the longest sound waves, which phono3py's mesh samples poorly, gives 9% of the conductivity.", "Tunnelling isn't calculated again for the mean values without four-phonon scattering, with one isotope of each element and in grains, but is held at 0.11 W/(m K).", "By the fitted force constants, the lowest optical mode at Γ is 40 cm⁻¹, with 55% of its kinetic energy on Te and 45% on Sb; and the lowest mode of the waves that double the cell, at q = (0, 0, 3/2), is 18 cm⁻¹, moving the atoms mostly perpendicular to c, with 66% of its kinetic energy on Te and 29% on Sb. Under 40 cm⁻¹ the fit can be off by tens of cm⁻¹, and can hide a weak instability.", "A separate calculation of its harmonic spectrum, by frozen waves, found no imaginary mode at its own wavevectors."]}, "run_times": {"this_property": ["Drawing of randomly displaced supercells: 2 s on 4 vCPUs (AMD EPYC).", "r²SCAN+rVV10 single point, 122 runs: from 7 s (30 atoms, 12 k-points) to 28 s (50 atoms, 12 k-points) on 16 vCPUs (AMD EPYC), summing to 29 min.", "r²SCAN+rVV10 single point, 24 runs (30 atoms, 6 k-points): 13 to 33 s each on 4 vCPUs (AMD EPYC), summing to 8.9 min.", "r²SCAN DFPT permittivity and Born charges with their ground state (10 atoms, 5×5×5 k-mesh, further k-points of its own for the field's response): 3.4 min on 4 vCPUs (AMD EPYC 9R45).", "phono3py and FourPhonon, phonon Boltzmann transport with three-phonon scattering and randomly sampled four-phonon processes, after a fit of force constants to given forces (10 atoms, 1,089 three-phonon q-points): 4.2 min on 16 vCPUs (AMD EPYC).", "Together these used 9.7 vCPU-hours."]}}